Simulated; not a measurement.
{"material": "amorphous SiO₂/largely crystalline HfO₂ with an oxide layer of 75% Al and 25% V", "family": "dipole layers between amorphous silica and largely crystalline hafnia", "design": {"dopant": "V", "codopant": "Al", "share": 75}, "added_cations_1e14_per_cm2": {"Al": 5.44, "V": 1.81}, "method": "Learned potentials made this structure. NEP89 quenched the two films, and PET-MAD relaxed them, and then, with every mass set to 25 u, melted the middle of the stack at 5000 K, held it at 3200 K for 4.5 ps, cooled it to 1400 K in 9 ps and then to 100 K, and relaxed it. r²SCAN at 500 eV (PAW, Γ point, dipole correction) then relaxed it for up to 12 steps, towards 0.12 eV/Å. Atoms tagged 0 stayed where the potentials put them, and those tagged 2 moved as one body. The undoped stacks' and crystalline oxides' values were calculated beforehand in the DFT code, with the same PAW files. A threshold shift is the vacuum step of a blank, which is the same stack with a layer of HfO₂, less this stack's.", "check_against_measurements": "This method missed its check: for six elements, differences between mean shifts were 0.32 V off, where 0.25 was allowed and predicting no change gives 0.44. That supports a large change's direction, and not its size. The other quantities are unchecked. Measured with Al alone, in other stacks: +40 mV for each 10¹⁴/cm² (Suarez-Segovia et al., IEEE Electron Device Letters), and +0.12 V for 0.56 nm of its oxide (Zheng et al., IEEE Transactions on Electron Devices, 2022). No measured shift was compared for V.", "limits": "There is no silicon channel, gate metal or fixed charge, and the layer was put at the interface by hand. The potentials have no explicit long-range electrostatics. PET-MAD's energies favour large dipoles more than r²SCAN's do, so it probably exaggerates differences between layers. The slab's free faces can set its gap. The melt's height is fixed by an assumed volume for each oxide, which the added thickness mostly repeats.", "note": "This is one small glass. Its step scatters from glass to glass by 0.6 to 1.2 V, depending on the layer, so only the mean of many is a prediction. A state's shares are as the DFT code divides it among the atoms, and another division would give other shares.", "zero_of_the_shifts": "The blank only adds HfO₂ to HfO₂, which should shift nothing, yet its vacuum step lies 0.26 ± 0.05 V from that of the stack with no layer, for an unknown cause. So the zero of these shifts is unsure by about that much, and those from the blank were mostly more negative than the measured ones.", "threshold_shift_of_all_cells_V": {"mean": 0.284, "standard_error": 0.077, "cells": 127, "mean_from_the_stack_with_no_layer": 0.555}, "r2SCAN": {"vacuum_step_hafnia_less_silica_eV": -2.198, "slab_gap_eV": 3.192, "highest_filled_state_shares": {"O": 0.94, "Si": 0.0, "Hf": 0.05, "Al": 0.0, "V": 0.0}, "lowest_empty_state_shares": {"O": 0.28, "Si": 0.0, "Hf": 0.05, "Al": 0.01, "V": 0.66}, "threshold_shift_V": 0.575, "largest_force_left_eV_per_angstrom": 0.078, "dopants": {"Al": {"effective_coordination_number": 4.22, "oxygen_bond_angstrom": 1.794, "share_of_its_oxygens_on_Si": 0.26, "share_of_its_oxygens_on_Hf": 0.63}, "V": {"effective_coordination_number": 3.6, "oxygen_bond_angstrom": 1.71, "share_of_its_oxygens_on_Si": 0.0, "share_of_its_oxygens_on_Hf": 0.75}}, "Si_O_Si_bridges": 44, "oxygens_on_one_Si": 8, "O_O_bonds": 0}, "structure_from_the_learned_potentials": {"cell_angstrom": [10.5, 10.5, 29.0], "elements": "O Si O Si O O O Si Si Si Si O O O O O O O Si O O O O O O O O Si Si O O O Si Si Si Si O O O O O Si O Si Si O O Si O O O Si Si Si O O Si O O O O O O O O O O Si Si O O Si O O O O Hf O Hf O Hf O O O O O O O Hf O O O O Hf O Hf Hf Hf Hf Hf O O O O O O O O Hf Hf O O O O O O O O Hf Hf O O Hf O Hf O O Hf O Hf O Hf O O Hf O Hf O Hf Hf O Hf O O Al Al V O O O Al O Al O O O O O O Al O O V O Al O", "tags": "1110001101110111100011001101110100101100111100011110000000010000010000011221121111111212211212212211222212111121112221121222222221121121221211221111111111111111111111", "positions_angstrom": [[10.179, 2.95, 10.774], [3.648, 2.512, 12.201], [6.693, 2.563, 10.007], [8.991, 2.382, 6.41], [5.299, 9.043, 7.309], [9.316, 6.219, 5.324], [1.187, 8.672, 12.018], [9.359, 1.592, 11.179], [4.609, 7.704, 7.892], [2.306, 5.416, 12.135], [6.713, 2.749, 11.642], [1.772, 10.235, 10.08], [9.418, 9.768, 7.671], [10.306, 0.403, 11.726], [7.231, 5.591, 10.038], [2.931, 6.586, 11.202], [4.303, 5.158, 9.621], [3.86, 3.095, 8.197], [1.38, 1.75, 6.768], [6.755, 5.609, 5.316], [3.085, 1.852, 10.794], [4.618, 7.736, 9.501], [10.026, 8.776, 5.322], [5.055, 3.831, 6.057], [6.89, 4.26, 12.176], [8.761, 0.953, 9.821], [8.08, 2.36, 7.763], [4.391, 6.513, 10.526], [0.324, 4.382, 10.348], [8.059, 6.637, 12.487], [10.437, 7.407, 7.521], [8.068, 1.947, 12.126], [5.292, 5.45, 5.99], [2.692, 6.386, 6.34], [2.666, 0.912, 9.506], [8.342, 5.941, 8.949], [5.512, 6.476, 11.679], [9.764, 5.345, 9.588], [0.071, 2.704, 6.682], [8.96, 0.892, 5.705], [1.77, 4.193, 9.596], [0.58, 9.656, 10.969], [0.768, 5.118, 11.744], [7.804, 6.421, 16.743], [9.948, 10.167, 6.173], [8.339, 5.241, 7.508], [8.464, 3.611, 5.49], [7.507, 1.551, 9.022], [8.649, 7.216, 15.588], [10.36, 0.789, 18.064], [5.267, 2.264, 12.198], [4.161, 2.634, 6.675], [5.199, 0.071, 7.824], [8.218, 5.172, 5.89], [0.951, 0.298, 6.17], [2.693, 2.35, 6.003], [10.4, 7.28, 5.89], [2.547, 5.174, 7.434], [3.906, 0.121, 8.802], [10.173, 8.761, 9.959], [8.208, 7.57, 8.79], [5.4, 6.366, 7.356], [3.919, 6.022, 5.306], [6.625, 0.3, 8.531], [1.715, 1.569, 8.332], [2.224, 6.242, 13.56], [4.995, 1.237, 6.698], [9.597, 8.398, 8.521], [3.162, 4.442, 8.761], [3.12, 7.67, 7.234], [1.366, 6.71, 5.489], [6.993, 5.782, 11.646], [7.943, 0.089, 17.405], [1.657, 9.488, 23.689], [1.658, 5.991, 23.694], [0.962, 6.273, 16.307], [3.994, 4.37, 19.596], [1.655, 2.488, 23.69], [6.202, 9.311, 17.981], [10.47, 5.957, 19.986], [4.016, 0.872, 19.607], [2.637, 5.859, 20.085], [2.263, 0.326, 18.92], [5.286, 2.552, 20.096], [5.51, 0.895, 18.194], [4.062, 4.241, 21.68], [9.212, 4.933, 14.437], [9.312, 4.246, 21.679], [2.808, 7.739, 23.265], [4.894, 9.449, 19.841], [3.538, 6.863, 15.766], [9.315, 7.738, 21.68], [1.296, 4.034, 14.978], [2.804, 0.739, 23.262], [6.583, 0.741, 21.877], [1.315, 6.104, 18.475], [0.222, 9.489, 22.16], [5.473, 5.99, 22.164], [3.936, 7.499, 19.636], [8.841, 7.67, 19.564], [9.308, 0.745, 21.677], [1.337, 4.241, 21.875], [9.348, 9.493, 23.628], [9.346, 2.493, 23.63], [8.0, 5.886, 19.818], [9.35, 5.99, 23.636], [9.454, 2.161, 15.94], [10.242, 7.656, 17.972], [0.961, 9.476, 18.119], [9.148, 4.326, 19.466], [6.587, 4.242, 21.874], [2.835, 2.676, 19.548], [10.332, 9.494, 19.939], [2.556, 9.324, 16.73], [4.058, 0.74, 21.68], [6.909, 5.99, 23.693], [4.099, 9.491, 23.638], [3.724, 4.352, 15.321], [10.009, 4.062, 15.916], [8.054, 0.741, 23.262], [2.147, 7.955, 18.822], [4.099, 5.988, 23.633], [8.058, 7.74, 23.264], [1.342, 7.74, 21.874], [2.804, 4.238, 23.264], [6.906, 2.492, 23.691], [6.589, 7.739, 21.876], [5.469, 2.492, 22.164], [6.908, 9.489, 23.69], [8.972, 0.672, 19.521], [7.712, 9.468, 19.63], [5.47, 9.489, 22.165], [8.684, 5.144, 17.318], [5.21, 5.957, 20.073], [0.219, 2.491, 22.161], [7.557, 7.637, 17.83], [8.056, 4.241, 23.263], [1.333, 0.74, 21.873], [1.301, 2.244, 18.345], [0.221, 5.991, 22.164], [7.928, 2.542, 19.053], [4.741, 5.417, 16.665], [4.064, 7.746, 21.683], [4.096, 2.49, 23.632], [9.079, 6.567, 13.881], [2.26, 5.566, 15.221], [9.119, 0.394, 16.118], [10.347, 2.45, 20.036], [0.356, 4.105, 18.049], [3.267, 4.125, 12.165], [1.62, 7.978, 13.462], [8.397, 10.461, 14.797], [2.66, 2.872, 15.099], [3.056, 2.032, 13.624], [0.055, 7.604, 14.198], [2.973, 8.874, 14.197], [5.233, 9.394, 16.08], [5.418, 3.93, 17.944], [3.082, 5.151, 17.854], [6.239, 2.5, 18.576], [10.428, 9.509, 16.263], [2.214, 2.142, 16.626], [3.701, 8.668, 15.731], [4.952, 7.619, 17.932], [10.319, 7.715, 16.003], [6.501, 5.904, 15.999]]}, "structure_after_r2SCAN": {"cell_angstrom": [10.5, 10.5, 29.0], "elements": "O Si O Si O O O Si Si Si Si O O O O O O O Si O O O O O O O O Si Si O O O Si Si Si Si O O O O O Si O Si Si O O Si O O O Si Si Si O O Si O O O O O O O O O O Si Si O O Si O O O O Hf O Hf O Hf O O O O O O O Hf O O O O Hf O Hf Hf Hf Hf Hf O O O O O O O O Hf Hf O O O O O O O O Hf Hf O O Hf O Hf O O Hf O Hf O Hf O O Hf O Hf O Hf Hf O Hf O O Al Al V O O O Al O Al O O O O O O Al O O V O Al O", "tags": "1110001101110111100011001101110100101100111100011110000000010000010000011221121111111212211212212211222212111121112221121222222221121121221211221111111111111111111111", "positions_angstrom": [[10.154, 2.927, 10.73], [3.634, 2.358, 12.19], [6.682, 2.52, 10.004], [8.991, 2.382, 6.41], [5.299, 9.043, 7.309], [9.316, 6.219, 5.324], [1.111, 8.639, 12.121], [9.359, 1.566, 11.16], [4.609, 7.704, 7.892], [2.312, 5.264, 12.136], [6.678, 2.657, 11.633], [1.773, 10.152, 10.089], [9.418, 9.768, 7.671], [10.32, 0.392, 11.714], [7.226, 5.532, 10.014], [2.934, 6.507, 11.287], [4.292, 5.151, 9.637], [3.86, 3.095, 8.197], [1.38, 1.75, 6.768], [6.755, 5.609, 5.316], [3.055, 1.784, 10.772], [4.569, 7.722, 9.509], [10.026, 8.776, 5.322], [5.055, 3.831, 6.057], [6.764, 4.177, 12.15], [8.762, 0.924, 9.809], [8.08, 2.36, 7.763], [4.372, 6.499, 10.541], [0.311, 4.356, 10.321], [8.066, 6.441, 12.483], [10.437, 7.407, 7.521], [8.063, 1.906, 12.115], [5.292, 5.45, 5.99], [2.692, 6.386, 6.34], [2.636, 0.853, 9.494], [8.342, 5.941, 8.949], [5.521, 6.46, 11.664], [9.769, 5.355, 9.592], [0.071, 2.704, 6.682], [8.96, 0.892, 5.705], [1.769, 4.183, 9.593], [0.574, 9.608, 11.0], [0.762, 5.036, 11.741], [7.71, 5.976, 16.712], [9.948, 10.167, 6.173], [8.339, 5.241, 7.508], [8.464, 3.611, 5.49], [7.516, 1.536, 9.01], [8.57, 6.785, 15.58], [10.218, 0.306, 18.084], [5.254, 2.112, 12.193], [4.161, 2.634, 6.675], [5.199, 0.071, 7.824], [8.218, 5.172, 5.89], [0.951, 0.298, 6.17], [2.693, 2.35, 6.003], [10.4, 7.28, 5.89], [2.547, 5.174, 7.434], [3.906, 0.121, 8.802], [10.17, 8.725, 9.976], [8.208, 7.57, 8.79], [5.4, 6.366, 7.356], [3.919, 6.022, 5.306], [6.625, 0.3, 8.531], [1.715, 1.569, 8.332], [2.175, 5.994, 13.597], [4.995, 1.237, 6.698], [9.597, 8.398, 8.521], [3.162, 4.442, 8.761], [3.12, 7.67, 7.234], [1.366, 6.71, 5.489], [6.956, 5.684, 11.614], [7.835, -0.359, 17.457], [1.424, 8.977, 23.709], [1.426, 5.479, 23.713], [0.877, 5.854, 16.314], [3.809, 3.872, 19.605], [1.423, 1.977, 23.71], [6.076, 8.824, 18.034], [10.272, 5.48, 20.0], [3.846, 0.375, 19.626], [2.437, 5.337, 20.114], [2.097, -0.138, 18.936], [5.103, 2.058, 20.111], [5.36, 0.4, 18.234], [3.83, 3.73, 21.7], [9.137, 4.546, 14.41], [9.079, 3.735, 21.699], [2.575, 7.228, 23.285], [4.714, 8.944, 19.87], [3.464, 6.464, 15.784], [9.083, 7.227, 21.7], [1.204, 3.667, 14.948], [2.572, 0.228, 23.282], [6.35, 0.23, 21.896], [1.153, 5.627, 18.499], [-0.011, 8.977, 22.18], [5.24, 5.479, 22.184], [3.772, 6.992, 19.644], [8.686, 7.163, 19.569], [9.076, 0.234, 21.697], [1.104, 3.73, 21.895], [9.116, 8.981, 23.648], [9.114, 1.982, 23.65], [7.813, 5.384, 19.797], [9.117, 5.479, 23.655], [9.41, 1.724, 15.987], [10.106, 7.178, 17.971], [0.826, 8.992, 18.162], [8.969, 3.836, 19.461], [6.354, 3.731, 21.894], [2.663, 2.185, 19.535], [10.153, 8.999, 19.963], [2.447, 8.818, 16.815], [3.826, 0.229, 21.7], [6.677, 5.479, 23.713], [3.867, 8.98, 23.657], [3.616, 3.976, 15.351], [9.92, 3.649, 15.881], [7.821, 0.23, 23.281], [1.972, 7.475, 18.915], [3.867, 5.477, 23.653], [7.826, 7.228, 23.284], [1.109, 7.229, 21.894], [2.572, 3.727, 23.284], [6.673, 1.981, 23.711], [6.357, 7.228, 21.896], [5.236, 1.98, 22.183], [6.675, 8.978, 23.71], [8.808, 0.188, 19.519], [7.545, 8.967, 19.661], [5.237, 8.978, 22.184], [8.589, 4.704, 17.294], [5.023, 5.444, 20.104], [-0.013, 1.98, 22.18], [7.445, 7.171, 17.817], [7.824, 3.73, 23.283], [1.101, 0.228, 21.893], [1.141, 1.772, 18.317], [-0.011, 5.48, 22.184], [7.747, 2.067, 19.072], [4.645, 5.002, 16.712], [3.832, 7.235, 21.702], [3.863, 1.979, 23.652], [9.045, 6.198, 13.867], [2.177, 5.2, 15.203], [9.024, -0.038, 16.166], [10.159, 1.959, 20.046], [0.222, 3.642, 18.058], [3.266, 3.977, 12.178], [1.528, 7.731, 13.457], [8.295, 10.048, 14.842], [2.562, 2.506, 15.09], [3.009, 1.793, 13.566], [-0.005, 7.243, 14.206], [2.908, 8.536, 14.258], [5.153, 8.937, 16.142], [5.25, 3.447, 17.96], [2.973, 4.768, 17.885], [6.06, 2.017, 18.593], [10.316, 9.072, 16.294], [2.069, 1.744, 16.599], [3.613, 8.243, 15.778], [4.844, 7.109, 17.966], [10.234, 7.286, 16.011], [6.4, 5.449, 15.992]]}, "run_times": ["melt and quench of 2 cells with the learned potential PET-MAD, 64 runs (166 atoms): 2,394 to 5,449 s each on 4 vCPUs (AMD EPYC, Intel Xeon).", "r²SCAN relaxation, 128 runs (166 atoms): 111 to 646 s each on 16 vCPUs (AMD EPYC, Intel Xeon).", "HSE06 single point, 4 runs (166 atoms): 408 to 1,117 s each on 16 vCPUs (AMD EPYC, Intel Xeon)."]}